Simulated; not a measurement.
{"reaction": "PdCp(allyl) + H2O → PdCp(OH) + propene", "what": "Exchange of allyl in (allyl)(cyclopentadienyl)palladium with H2O, in the gas", "ligands": {"Cp": "cyclopentadienyl", "allyl": "allyl", "OH": "hydroxo"}, "about": "Each species is calculated as one uncharged molecule in vacuum, in its lowest form found, whatever its form in a real solid, liquid or vapour. Molecules are chosen to fill series, and some have never been made.", "series": ["Exchange of allyl in PdCp(allyl) with a co-reactant, in the gas"], "method": {"program": "The DFT code, in Gaussian basis sets, with all electrons and scalar relativity (X2C).", "structures": "Shapes, conformers and spins were searched with the learned potential OrbMol-v2. The lowest few of each spin were then relaxed in PBE0-D3(BJ), which also gave the harmonic vibrations. That used x2c-TZVPPall on C and H, and the energies' basis on other atoms.", "energies": "Single points on those structures, each with a search for lower electronic states, in x2c-TZVPPall (quadruple zeta from K on) with added diffuse functions, and with no counterpoise correction. Open shells are unrestricted, and so is a singlet where that lowers it. Each species has the spin that is lowest in ωB97M-V, which is the main method. ωB97M(2) is a double hybrid. Its second-order term can fail badly for a partly filled d shell, above all in the first row.", "CCSD(T)": "On restricted Hartree–Fock orbitals, in x2c-TZVPPall, plus MP2's change on going to x2c-QZVPPall with added diffuse functions. Hf to Hg instead have cc-pwCVTZ-PP and cc-pwCVQZ-PP, with core potentials. The valence is correlated, with any shells just under it, and the rest is frozen. It isn't extrapolated to a complete basis.", "thermal_terms": "An ideal gas at 1 bar, of rigid rotors with PBE0-D3(BJ)'s unscaled harmonic vibrations. The entropy of modes under about 100 cm⁻¹ is damped by Grimme's formula. Only one conformer counts, so entropies and free energies of floppy molecules are rough. All the methods share these terms, and the spin–orbit shift.", "charges_and_bond_orders": "Intrinsic charges and spin populations come from the DFT code's own form of intrinsic atomic orbitals, and bond orders are Wiberg–Mayer indices in similar orbitals.", "spin_orbit_coupling": "Its shift is that of self-consistent two-component PBE0, in a triple-zeta basis with spin–orbit core potentials on heavy atoms. A light degenerate radical has its first-order lowering instead, and a free F, Cl or Br atom has its hydride's shift plus that lowering (an atom's from the DFT code's built-in PBE atom)."}, "check_against_measurements": "This reaction counts as unchecked, as the check had too few cases like it. On 30 measured exchange enthalpies (nearly all the mean, per ligand, of replacing all of a centre's halides, methyls or hydrides with HF or water), ωB97M-V is off by a mean of 5 kJ/mol (11%), and passes the marks that were set beforehand.", "check_of_the_search": "Of 139 random reactions that were searched again, with 2.5 times the effort and other random starts, 0 of 263 species and 2 of 32 saddles came out over 4 kJ/mol lower. The largest fall in a barrier was 41 kJ/mol (13%). The reaction enthalpies moved by a mean of 0.1 kJ/mol (0.04%). That leaves out 1 whose repeat hadn't ended.", "doubts": ["Some of these results are doubtful; see the notes after them."], "products_less_reactants": {"enthalpy_at_298_K_kJ_per_mol": {"ωB97M-V": 155.1, "PBE0-D3(BJ)": 154.5, "r²SCAN-D4": 146.2, "ωB97M(2)": 180.2, "CCSD(T)": 181.9}, "agreement": "The 5 values agree on its sign. They span 36 kJ/mol, or 23% of ωB97M-V's.", "its_parts_kJ_per_mol": {"ωB97M-V electronic energy": 157.3, "spin–orbit shift": -1.0, "PBE0-D3(BJ) zero-point energy": -0.4, "heating to 298 K": -0.8}, "PBE0-D3(BJ)_entropy_at_298_K_J_per_mol_K": 57, "ωB97M-V_Gibbs_energy_at_1_bar_kJ_per_mol": {"298 K": 138, "500 K": 126, "700 K": 115}, "D3(BJ)_dispersion's_part_of_PBE0's_value_kJ_per_mol": 9.1}, "barrier": {"path": "One step, in the reactant's spin, in which one molecule of the co-reactant binds to the centre, and passes a hydrogen to the leaving ligand's donor atom. No other mechanism was searched, and one may be faster. No saddle in the product's spin was searched, nor the crossing to it, so the real rate may be higher or lower by powers of ten. Any complex of the two reactants isn't calculated here. Where a Lewis acid meets a base such as NH3 or H2O, the barrier from their complex can be higher by 100 kJ/mol or more.", "search": "It's the lowest found in 24 tries with the learned potential OrbMol-v2, refined in PBE0-D3(BJ). Only the potential's own saddle, which lies close by, was followed downhill to both sides.", "check_against_measurements": "This kind of step is unchecked, as the check had no such case. A check on 9 measured activation energies (of β-hydride elimination from alkyls of B, Al and Ga, and of the decay of SiH4, Si2H6 and GeH4) missed its marks, as only 5 gave a saddle in PBE0. With ωB97M-V added for such saddles, 9 of the same cases give one, and ωB97M-V is off by a mean of 10 kJ/mol (6.3%), and most on Si2H6, whose saddle lies under its products. Its changes between like molecules are 83% off, and too few are clear for a verdict.", "notes": ["The saddle is a singlet, and leads to products of that spin or to their complex. Reaching the triplet product needs a change of spin, and a saddle in that spin may lie lower.", "In enthalpy the saddle lies below the separate products, so parting those takes more than this barrier."], "from_the_separate_reactants_to_the_saddle_without_tunnelling": {"enthalpy_at_298_K_kJ_per_mol": {"ωB97M-V": 103.7, "PBE0-D3(BJ)": 91.8, "r²SCAN-D4": 75.7, "ωB97M(2)": 110.5, "CCSD(T)": 114.9}, "agreement": "The 5 values agree on its sign. They span 39 kJ/mol, or 38% of ωB97M-V's.", "its_parts_kJ_per_mol": {"ωB97M-V electronic energy": 113.2, "spin–orbit shift": -0.4, "PBE0-D3(BJ) zero-point energy": -4.4, "heating to 298 K": -4.8}, "PBE0-D3(BJ)_entropy_at_298_K_J_per_mol_K": -149, "ωB97M-V_Gibbs_energy_at_1_bar_kJ_per_mol": {"298 K": 148, "500 K": 179, "700 K": 209}, "D3(BJ)_dispersion's_part_of_PBE0's_value_kJ_per_mol": -8.6}, "saddle_in_PBE0-D3(BJ)": {"imaginary_wavenumber_cm⁻¹": 1255, "breaking": [{"bond": "O–H", "length_Å": 1.267, "order": 0.37}, {"bond": "Pd–C", "length_Å": 3.281, "order": 0.07}], "forming": [{"bond": "C–H", "length_Å": 1.333, "order": 0.47}, {"bond": "Pd–O", "length_Å": 2.049, "order": 0.39}], "moving_hydrogen's_intrinsic_charge_e": 0.3, "centre's_intrinsic_charge_e": 0.76, "atoms_Å": "Pd 0.000 0.000 0.000; C -2.163 -0.440 -0.519; C -1.621 -1.413 0.372; C -0.725 -2.272 -0.371; C -0.567 -1.711 -1.621; C -1.420 -0.539 -1.703; H -2.922 0.290 -0.288; H -1.972 -1.604 1.375; H -0.207 -3.132 0.023; H 0.098 -2.049 -2.401; H -1.528 0.088 -2.576; C 2.752 1.086 1.417; C 1.750 0.169 1.807; C 0.405 0.495 2.037; H 2.648 2.100 1.798; H 3.773 0.720 1.397; H 2.014 -0.884 1.866; H 0.153 1.541 2.188; H -0.200 -0.202 2.604; O 1.470 1.189 -0.788; H 2.284 1.248 0.180; H 1.159 2.061 -1.042"}}, "rates": {"method": "Transition-state theory for this one path, with no tunnelling or recrossing, for a free precursor molecule in 100 Pa of the co-reactant. It's capped where the step or its reverse would outrun the collisions of hard spheres 5 Å across. Where the two bind by over about 90 kJ/mol, most of the precursor can be held as their complex, and reacts more slowly than this. No saddle in the product's spin was searched, nor the crossing to it, so the real rate may be higher or lower by powers of ten. It's the forward rate alone, in the high-pressure limit, so a small molecule at a reactor's pressure can be far slower, and a surface far faster. The rates aren't checked against measurements, and an error of 10 kJ/mol changes one 8-fold at 300 °C. The methods share their entropies, whose error can be tenfold too, and isn't in the spread.", "200 °C": {"log10_of_the_rate_per_s": {"ωB97M-V": -9.3, "PBE0-D3(BJ)": -8.0, "r²SCAN-D4": -6.3, "ωB97M(2)": -10.1, "CCSD(T)": -10.5}, "spread_across_methods_in_powers_of_ten": 4.2, "in_ωB97M-V": {"set_by": "the saddle", "ΔH_kJ_per_mol": 104, "log10_of_the_prefactor_of_exp(−ΔH/RT)_per_s": 2.2}}, "300 °C": {"log10_of_the_rate_per_s": {"ωB97M-V": -7.3, "PBE0-D3(BJ)": -6.2, "r²SCAN-D4": -4.7, "ωB97M(2)": -7.9, "CCSD(T)": -8.3}, "spread_across_methods_in_powers_of_ten": 3.6, "in_ωB97M-V": {"set_by": "the saddle", "ΔH_kJ_per_mol": 105, "log10_of_the_prefactor_of_exp(−ΔH/RT)_per_s": 2.3}}, "400 °C": {"log10_of_the_rate_per_s": {"ωB97M-V": -5.8, "PBE0-D3(BJ)": -4.9, "r²SCAN-D4": -3.6, "ωB97M(2)": -6.3, "CCSD(T)": -6.7}, "spread_across_methods_in_powers_of_ten": 3.0, "in_ωB97M-V": {"set_by": "the saddle", "ΔH_kJ_per_mol": 105, "log10_of_the_prefactor_of_exp(−ΔH/RT)_per_s": 2.4}}}, "species": [{"species": "PdCp(allyl)", "name": "(allyl)(cyclopentadienyl)palladium", "formula": "C8H10Pd", "spin": "singlet", "spins_tried": ["singlet", "triplet"], "starts_relaxed": {"by the learned potential": 38, "by DFT, until clearly higher": 3}, "in_PBE0-D3(BJ)": {"bonds_to_the_centre": [{"ligand": "Cp", "count": 1, "binds": "by 5 of its 5 possible donor atoms", "distances_Å": {"Pd–C": [2.273, 2.274, 2.287, 2.411, 2.414]}, "sum_of_those_bonds'_orders": 0.74, "ligand's_intrinsic_charge_e": -0.51}, {"ligand": "allyl", "count": 1, "binds": "by 3 of its 3 possible donor atoms", "distances_Å": {"Pd–C": [2.066, 2.117, 2.117]}, "sum_of_those_bonds'_orders": 1.34, "ligand's_intrinsic_charge_e": -0.2}], "angles_degrees": {"Cp–Pd–allyl": [175]}, "centre's_charge_e": {"intrinsic": 0.72, "Bader": 0.37}, "dipole_moment_D": 1.22, "highest_filled_level_eV": -5.47, "orbital_gap_eV": 4.35, "zero_point_energy_kJ_per_mol": 405.0, "entropy_at_298_K_J_per_mol_K": 392, "strongest_harmonic_infrared_bands_[cm⁻¹,km/mol]": [[283, 16], [567, 17], [784, 95], [1040, 33], [1399, 22]], "atoms_Å": "Pd 0.000 0.000 0.000; C -2.077 -0.311 -0.872; C -1.760 -1.613 -0.356; C -0.640 -2.080 -1.038; C -0.251 -1.075 -1.988; C -1.200 -0.026 -1.947; H -2.914 0.297 -0.563; H -2.281 -2.114 0.445; H -0.127 -3.014 -0.868; H 0.566 -1.159 -2.688; H -1.220 0.848 -2.577; C 1.998 0.525 0.461; C 1.187 0.497 1.616; C 0.067 1.357 1.624; H 2.177 1.463 -0.053; H 2.764 -0.231 0.332; H 1.295 -0.287 2.357; H 0.136 2.342 1.174; H -0.678 1.251 2.403"}}, {"species": "H2O", "name": "water", "formula": "H2O", "smiles": "O", "spin": "singlet"}, {"species": "PdCp(OH)", "name": "(cyclopentadienyl)(hydroxo)palladium", "formula": "C5H6OPd", "spin": "triplet", "⟨S²⟩_in_ωB97M-V": 2.009, "spins_tried": ["singlet", "triplet"], "electronic_energies_of_other_low_spins_over_this_one_kJ_per_mol": {"singlet": {"ωB97M-V": 9.0, "PBE0-D3(BJ)": 15.6, "r²SCAN-D4": 17.6, "ωB97M(2)": -0.9}}, "starts_relaxed": {"by the learned potential": 66, "by DFT, until clearly higher": 3}, "in_PBE0-D3(BJ)": {"bonds_to_the_centre": [{"ligand": "Cp", "count": 1, "binds": "by 5 of its 5 possible donor atoms", "distances_Å": {"Pd–C": [2.257, 2.293, 2.294, 2.358, 2.359]}, "sum_of_those_bonds'_orders": 1.13, "ligand's_intrinsic_charge_e": -0.32}, {"ligand": "OH", "count": 1, "distances_Å": {"Pd–O": 1.931}, "bond_order": 0.7, "relaxed_force_constant_N_per_m": 283, "ligand's_intrinsic_charge_e": -0.5}], "angles_degrees": {"Cp–Pd–O": [157]}, "centre's_charge_e": {"intrinsic": 0.82, "Bader": 0.65}, "centre's_intrinsic_spin_population": 1.1, "dipole_moment_D": 2.95, "highest_filled_level_eV": -5.92, "orbital_gap_eV": 3.18, "zero_point_energy_kJ_per_mol": 252.0, "entropy_at_298_K_J_per_mol_K": 373, "strongest_harmonic_infrared_bands_[cm⁻¹,km/mol]": [[337, 49], [585, 168], [694, 96], [784, 63], [3912, 91]], "atoms_Å": "Pd 0.000 0.000 0.000; C 0.038 -0.875 2.190; C 0.844 -1.667 1.331; C 0.004 -2.231 0.338; C -1.319 -1.783 0.579; C -1.298 -0.947 1.726; H 0.386 -0.303 3.036; H 1.908 -1.818 1.422; H 0.315 -2.898 -0.451; H -2.191 -2.038 -0.004; H -2.148 -0.440 2.154; O 0.094 1.843 -0.569; H -0.157 2.535 0.042"}}, {"species": "propene", "name": "propene", "formula": "C3H6", "smiles": "C=CC", "spin": "singlet"}], "notes_on_the_results": {"doubts": ["ωB97M-V's reaction energy is 27 kJ/mol below CCSD(T)'s 184 (both electronic), so the main value is unsure.", "In ωB97M-V the singlet of PdCp(OH) is only 9 kJ/mol higher, which is too little to be sure of its spin."]}, "run_times": ["search over shapes, conformers and spins, with the learned potential OrbMol-v2, 4 runs (3 to 19 atoms): 13 to 121 s each on 4 vCPUs (AMD EPYC).", "PBE0-D3(BJ) relaxations and vibrations, in the DFT code, 2 runs (13 to 19 atoms): 261 to 445 s each on 8 vCPUs (AMD EPYC).", "single points in four functionals, with PBE0's charges and bond orders, in the DFT code, 4 runs (13 to 22 atoms): 125 to 583 s each on 8 vCPUs (AMD EPYC).", "PBE0-D3(BJ) relaxations and vibrations, in the DFT code, 2 runs (3 to 9 atoms): 7 to 12 s each on 4 vCPUs (AMD EPYC).", "single points in four functionals, with PBE0's charges and bond orders, in the DFT code, 2 runs (3 to 9 atoms): 13 to 27 s each on 4 vCPUs (AMD EPYC).", "PBE0 single points without and with spin–orbit coupling, in the DFT code, 2 runs (19 to 22 atoms): 12 to 42 s each on 8 vCPUs (AMD EPYC).", "CCSD(T) in a triple-zeta basis, and MP2 in a quadruple-zeta one, in the DFT code (19 atoms): 344 s on 32 vCPUs (AMD EPYC).", "PBE0 single points without and with spin–orbit coupling, in the DFT code, 3 runs (3 to 13 atoms): 3 to 103 s each on 4 vCPUs (AMD EPYC).", "CCSD(T) in a triple-zeta basis, and MP2 in a quadruple-zeta one, in the DFT code (3 atoms): 3 s on 4 vCPUs (AMD EPYC).", "CCSD(T) in a triple-zeta basis, and MP2 in a quadruple-zeta one, in the DFT code (13 atoms): 1,635 s on 16 vCPUs (AMD EPYC).", "CCSD(T) in a triple-zeta basis, and MP2 in a quadruple-zeta one, in the DFT code (9 atoms): 7 s on 8 vCPUs (AMD EPYC).", "search for the saddle point, with the learned potential OrbMol-v2 (22 atoms): 531 s on 4 vCPUs (AMD EPYC).", "PBE0-D3(BJ) saddle search and vibrations, in the DFT code (22 atoms): 273 s on 8 vCPUs (AMD EPYC).", "CCSD(T) in a triple-zeta basis, and MP2 in a quadruple-zeta one, in the DFT code (22 atoms): 33 s on one H200."]}